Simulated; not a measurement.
{"formula": "Pb7Bi4Se13", "space_group": "C2/m", "property": "relaxed structure and ground state", "method": {"name": "PBE0", "program": "dft", "in_general": "The crystal is relaxed with density functional theory in a plane-wave PAW code, using PBE0, a hybrid functional with a quarter of exact exchange, with spin. DFT starts from a learned potential's guess (PET-MAD or PET-OMat) where that lies near the starting structure, and from the starting structure too where the guess goes far. A few collinear magnetic orders are tried wherever a moment survives, and the relaxation keeps the starting symmetry unless such an order lowers it. All this is at 0 K, for perfectly ordered crystals, without zero-point energy, spin–orbit coupling, a Hubbard U or long-range dispersion forces. Here r²SCAN relaxes each crystal first and searches its magnetic orders. PBE0 then relaxes it again on a coarser k-mesh, and its energy is corrected to the usual mesh by the change that r²SCAN shows between the two. In HSE06, where we tested it, that leaves an error of about 2 meV per atom in an insulator, and up to 20 in a metal. Where both functionals give a crystal no moments and a gap of over 0.15 eV, and r²SCAN shows that the coarser mesh displaces its structure, that is corrected in the same way.", "caveats": ["Here k is in the reciprocal axes of the conventional cell. PBE0 is meant for wide gaps. In our tests, those that it put under 5 eV were 0.5 eV too wide on average, though ZnO's and AgCl's were a little too narrow.", "Spin–orbit coupling, which is left out, may narrow or close this gap. In our tests on 266 insulators with bismuth, pooled over methods from PBE and r²SCAN to hybrids and G₀W₀, it took 0.45 eV off the gap in the median, and up to 1.7.", "The real crystal has Pb and Bi partly mixed. This is an ordered model of it."]}, "values": {"volume_Å3_per_atom": 29.8, "density_g_per_cm3": 7.69, "formation_energy_eV_per_atom": -0.52, "band_gap_eV": 1.63, "least_direct_gap_eV": 1.63, "magnetic_order": "none"}, "structure": {"cell": {"a": 14.194, "b": 4.246, "c": 23.905, "beta": 96.75}, "sites": [["Pb", "2a", 0, 0, 0], ["Pb", "4i", 0.1447, 0, 0.5428], ["Pb", "4i", 0.2555, 0, 0.2878], ["Pb", "4i", 0.4758, 0, 0.161], ["Bi", "4i", 0.2576, 0, 0.9137], ["Bi", "4i", 0.4398, 0, 0.6234], ["Se", "2d", 0, 0.5, 0.5], ["Se", "4i", 0.0747, 0, 0.6507], ["Se", "4i", 0.1221, 0, 0.116], ["Se", "4i", 0.1525, 0, 0.8095], ["Se", "4i", 0.2096, 0, 0.4078], ["Se", "4i", 0.3684, 0, 0.0414], ["Se", "4i", 0.3849, 0, 0.7301]], "relaxed_in": "PBE0", "starting_structure": "a calculated one from the Materials Project", "before_relaxation": {"space_group": "C2/m", "cell": {"a": 14.303, "b": 4.3, "c": 23.938, "beta": 97.31}, "sites": [["Pb", "2a", 0, 0, 0], ["Pb", "4i", 0.1465, 0, 0.542], ["Pb", "4i", 0.2673, 0, 0.2819], ["Pb", "4i", 0.4892, 0, 0.1632], ["Bi", "4i", 0.2515, 0, 0.9133], ["Bi", "4i", 0.4385, 0, 0.6227], ["Se", "2d", 0, 0.5, 0.5], ["Se", "4i", 0.0767, 0, 0.6525], ["Se", "4i", 0.1264, 0, 0.1182], ["Se", "4i", 0.1423, 0, 0.8068], ["Se", "4i", 0.2078, 0, 0.4104], ["Se", "4i", 0.3684, 0, 0.0399], ["Se", "4i", 0.3769, 0, 0.7303]]}}, "notes_on_the_results": {"notes": ["Relaxed Pb₇Bi₄Se₁₃: space group C2/m, 24 atoms in the primitive cell, 29.80 Å³ per atom, 7.69 g/cm³", "Neighbours: Pb1 and Pb4 have 6 Se at 2.94 to 3.24 Å [PbSe₆ octahedron, uneven bonds, angles 82 to 99°]. Pb2 has 6 Se at 2.87 to 3.46 Å. Pb3 has 7 Se (3 at 2.91 to 3.02 and 4 at 3.41 to 3.51 Å). Bi1 and Bi2 have 6 Se at 2.75 to 3.26 Å [BiSe₆ octahedron, uneven bonds, angles 85 to 96°]. Se1 has 4 Pb at 3.05 Å and 2 Bi at 3.17 Å. Se2 has 3 Pb (1 at 2.87 and 2 at 3.41 Å) and 2 Bi at 2.88 Å. Se3 has 2 Bi at 2.87 Å and 3 Pb (1 at 3.09 and 2 at 3.24 Å). Se4 has 1 Bi at 2.75 Å and 4 Pb (2 at 2.94 and 2 at 3.51 Å). Se5 has 4 Pb (1 at 3.02, 2 at 3.10 and 1 at 3.46 Å) and 2 Bi at 3.03 Å. Se6 has 3 Bi (2 at 3.05 and 1 at 3.26 Å) and 3 Pb (2 at 3.07 and 1 at 3.08 Å). Se7 has 1 Bi at 2.75 Å and 3 Pb (2 at 2.91 and 1 at 3.08 Å).", "DFT ends in this structure both from the starting structure and from a learned potential's guess. Those two relaxations were in r²SCAN, from whose result PBE0 went on.", "Formation energy: −0.520 eV per atom, from fcc Pb (space group Fm-3m), rhombohedral Bi (space group R-3m) and trigonal Se (space group P3_121).", "Magnetism: no moments.", "r²SCAN had relaxed the crystal to 29.84 Å³ per atom.", "Band gap (PBE0): 1.63 eV, direct, at the zone-boundary point k = (1, 0, −0.5). Spin–orbit coupling, which is left out, may narrow or close this gap. In our tests on 266 insulators with bismuth, pooled over methods from PBE and r²SCAN to hybrids and G₀W₀, it took 0.45 eV off the gap in the median, and up to 1.7. On this structure r²SCAN's gap is 0.90 eV, and direct. Here k is in the reciprocal axes of the conventional cell. PBE0 is meant for wide gaps. In our tests, those that it put under 5 eV were 0.5 eV too wide on average, though ZnO's and AgCl's were a little too narrow."]}, "run_times": {"this_calculation": ["The learned potential PET-MAD, first guess at the structure, which DFT may not use (24 atoms): 15 s on 4 vCPUs (AMD EPYC).", "r²SCAN single point, 3 runs (24 atoms): from 18 s (15 k-points) to 55 s (20 k-points, spin-polarised) on 4 vCPUs, summing to 1.9 min.", "r²SCAN single point, 2 runs (24 atoms): 22 s (60 k-points) and 35 s (96 k-points) on 16 vCPUs (Intel Xeon).", "r²SCAN relaxation (24 atoms, 40 k-points, 8 steps): 45 s on 16 vCPUs (Intel Xeon).", "r²SCAN relaxation (24 atoms, 20 k-points, 7 steps): 1.8 min on 4 vCPUs (Intel Xeon Platinum 8259CL).", "PBE0 relaxation (24 atoms, 15 k-points, 7 steps): 2.9 min on 32 vCPUs (Intel Xeon).", "r²SCAN single point with band energies, 3 runs (24 atoms, 40 k-points): from 22 s (bands at 39 k-points) to 40 s (bands at 98 k-points) on 16 vCPUs, summing to 84 s.", "PBE0 single point (24 atoms, 20 k-points): 79 s on 32 vCPUs (AMD EPYC).", "PBE0 single point with band energies (24 atoms, 20 k-points, bands at 7 k-points): 5.3 min on 32 vCPUs (Intel Xeon).", "Together these used 6.2 vCPU-hours."]}}